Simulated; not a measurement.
{"formula": "BaAl(BO3)F2", "space_group": "P-62c", "property": "dielectric response", "method": {"name": "r²SCAN perturbation theory, at 0 K", "program": "dft", "known_error": "In our tests against measurements, in r²SCAN, electronic permittivities of main-group and closed-shell compounds were typically 4% too high (65 crystals), and static ones under 20 were 4% off (85, mostly measured at room temperature)."}, "notes": ["The indices and the reflectance, at normal incidence, hold well below the gap and above the vibrations, and the polarisability is by Clausius and Mossotti's relation. A single permittivity is a mean over directions, and the single index and the reflectance follow from the mean electronic permittivity. The principal indices are listed lowest first, and the birefringence is their spread.", "Tensors have x along a and y in the plane of a and b, and a Born tensor is that of the atom at its site's listed position, with a row for each direction of the field.", "The listed frequencies are harmonic, at Γ and transverse, with each degenerate set given once. Stability away from Γ wasn't calculated.", "The static permittivity is for a cell that keeps its shape, so it leaves out any part from a piezoelectric strain.", "The remaining notes are on the crystal's structure and ground state.", "The gap in r²SCAN is typically 20 to 30% too narrow, by our tests."], "values": {"static_permittivity": 8.91, "electronic_permittivity": 2.67, "ionic_permittivity": 6.24, "refractive_index": 1.63, "principal_refractive_indices": [1.608, 1.647, 1.647], "birefringence": 0.038, "reflectance_below_the_gap": 0.058, "electronic_polarisability_Å3_per_formula_unit": 8.27, "static_permittivity_tensor": [[8.72, 0, 0], [0, 8.72, 0], [0, 0, 9.28]], "electronic_permittivity_tensor": [[2.71, 0, 0], [0, 2.71, 0], [0, 0, 2.59]], "born_charges_e": [{"site": "Ba", "mean": 2.71, "tensor": [[2.66, 0, 0], [0, 2.66, 0], [0, 0, 2.81]]}, {"site": "Al", "mean": 2.85, "tensor": [[2.86, 0.14, 0], [-0.14, 2.86, 0], [0, 0, 2.84]]}, {"site": "B", "mean": 2.12, "tensor": [[2.78, -0.01, 0], [0.01, 2.78, 0], [0, 0, 0.79]]}, {"site": "O", "mean": -1.74, "tensor": [[-1.63, -0.32, 0], [-0.31, -2.36, 0], [0, 0, -1.23]]}, {"site": "F", "mean": -1.23, "tensor": [[-1.16, -0.03, 0], [0.03, -1.16, 0], [0, 0, -1.37]]}], "infrared_active_frequencies_cm-1": [121, 122, 127, 248, 272, 375, 502, 515, 517, 703, 746, 747, 1287, 1289], "permittivity_that_each_adds": [0.05, 2.82, 1.76, 0.27, 0.0, 0.08, 0.34, 0.44, 0.04, 0.05, 0.0, 0.13, 0.14, 0.11], "other_optical_frequencies_cm-1": [80, 129, 133, 149, 155, 346, 362, 364, 371, 386, 471, 485, 547, 745, 986, 987], "highest_polar_longitudinal_frequency_cm-1": 1383}, "structure": {"cell": {"a": 4.887, "c": 9.372}, "sites": [["Ba", "2a", 0, 0, 0], ["Al", "2c", "1/3", "2/3", 0.25], ["B", "2d", "2/3", "1/3", 0.25], ["O", "6h", 0.3829, 0.0555, 0.25], ["F", "4f", "1/3", "2/3", 0.0538]], "relaxed_in": "r²SCAN", "starting_structure": "a measured one from the Crystallography Open Database"}, "ground_state": {"method": "r²SCAN", "program": "dft", "energy_above_hull_meV_per_atom": 0, "magnetic_order": "none"}, "notes_on_the_results": {"notes": ["Of the 6.24 that the ions add to the mean permittivity, 2.82 comes from the vibration at 122 cm⁻¹ (kinetic energy 46% Ba, 21% O, 18% F and 11% Al) and 1.76 from that at 127 cm⁻¹ (47% Ba, 25% O and 16% F). The polar vibrations' mean frequency, weighted by what each adds and taken over inverse squares, is 142 cm⁻¹.", "The lowest optical vibration's kinetic energy is 96% Ba, and the highest one's 73% B and 27% O.", "The remaining notes are on the crystal's structure and ground state.", "The crystal's relaxation began in space group P-6 with 16 atoms in the primitive cell, and ended within 0.03 Å of the higher symmetry of space group P-62c."]}, "run_times": {"this_property": ["r²SCAN DFPT Γ-point phonons, permittivity and Born charges with their ground state (16 atoms, 75 k-points): 59 s on 16 vCPUs (AMD EPYC)."]}}